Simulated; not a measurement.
{"formula": "AgBi2RuO6", "space_group": "R3", "property": "altermagnetism and spin splitting", "method": {"name": "r²SCAN", "program": "dft", "known_error": "Its classing of a given order agreed with a second analysis for all 137 antiferromagnets in our tests, so it is as sure as the calculated order and structure."}, "notes": ["These values belong to the calculated collinear order, which may well not be the real one, and another order would have others.", "The values leave out spin–orbit coupling.", "The remaining notes are on the crystal's structure and ground state.", "With spin–orbit coupling a gap in r²SCAN is usually too narrow, so it needn't be nearer the real one than the gap without.", "The magnetic orders were compared without spin–orbit coupling, which is strong on Ru, and can change which is lowest.", "r²SCAN can choose the wrong magnetic order, or give one to a crystal that really has none."], "caution": "The crystal's structure or ground state is in some doubt; see the notes after the results.", "structure": {"cell": {"a": 5.834, "c": 14.26}, "sites": [["Ag", "3a", 0, 0, 0], ["Bi", "3a", 0, 0, 0.2371], ["Bi", "3a", 0, 0, 0.7505], ["Ru", "3a", 0, 0, 0.5366], ["O", "9b", 0.0736, 0.3526, 0.1357], ["O", "9b", 0.0718, 0.6602, 0.2946]], "relaxed_in": "r²SCAN", "starting_structure": "a calculated one from the Alexandria database"}, "values": {"is_altermagnet": false, "largest_spin_moment_within_a_sphere_μB": 1.4}, "ground_state": {"method": "r²SCAN", "program": "dft", "energy_above_hull_meV_per_atom": 47, "magnetic_order": "antiferromagnetic"}, "notes_on_the_results": {"notes": ["In the calculated order, spins are opposed in 2/3 of the Ru–Ru pairs at 5.83 Å and in none at 8.24 Å. The real crystal's pattern can be another.", "It isn't an altermagnet, since a translation takes one spin's atoms to the other's, which makes the two spins' bands the same at every k-point. None of the orders that were searched is one.", "The remaining notes are on the crystal's structure and ground state.", "A non-collinear magnetic order, of which none was calculated, is likely to be lower.", "In its magnetic order, a distortion strains the crystal by up to 1.7% and shifts atoms by up to 0.06 Å, which is averaged out in the structure that is given.", "Without a U, the gap in r²SCAN of a compound with moments on an open d shell can be several times too narrow."]}}